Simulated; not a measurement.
{"formula": "Ba4Mn2O7", "space_group": "Cmce", "property": "refractive index and optical absorption", "method": {"name": "r²SCAN+U by independent particles, moved to HSE06's gap, without excitons, local fields, phonons or spin–orbit coupling", "program": "dft", "known_error": "We have no test on magnets, and in our tests on 54 other crystals with direct gaps over 1.2 eV, it missed the refractive index measured below the gap by 3% on average."}, "notes": ["In a magnet one shift for all transitions is crude, and those within an ion's own shell, which colour many such crystals, are missing.", "The onsets share the error of HSE06's gap. In our tests on 44 magnetic insulators of 3d metals, HSE06 missed the measured gap, mostly an edge of absorption, by 0.7 eV on average, and was usually too wide.", "Coordinates of k are in the reciprocal axes of the conventional cell.", "The remaining notes are on the crystal's structure and ground state.", "In our tests on oxides, the gap in r²SCAN with a U missed measured ones by 0.5 eV on average, and was about as often too wide as too narrow.", "r²SCAN+U can choose the wrong magnetic order, or give one to a crystal that really has none."], "values": {"refractive_index_at_long_wavelengths": 2.11, "electronic_permittivity": 4.47, "refractive_index_at_589_nm": 2.21, "refractive_index_at_589_nm_by_polarisation": {"along a": 2.23, "along b": 2.2, "along c": 2.21}, "birefringence_at_long_wavelengths": 0.041, "birefringence_at_589_nm": 0.022, "abbe_number": 13, "onset_of_direct_absorption_at_1_per_μm_eV": 3.2, "onset_above_band_gap_eV": 0.02, "onset_of_direct_absorption_at_10_per_μm_eV": 3.29, "direct_absorption_at_589_nm_per_μm": 0, "efficiency_of_an_ideal_solar_cell_0.5_μm_thick_by_direct_absorption_percent": 2.8}, "structure": {"cell": {"a": 13.134, "b": 5.714, "c": 11.303}, "sites": [["Ba", "16g", 0.1457, 0.2384, 0.1271], ["Mn", "8f", 0, 0.2398, 0.8714], ["O", "4a", 0, 0, 0], ["O", "8f", 0, 0.0011, 0.2672], ["O", "16g", 0.148, 0.2354, 0.384]], "relaxed_in": "r²SCAN+U (U = 1.7 eV on Mn)", "starting_structure": "a guess, made by putting other elements into another crystal's structure, and relaxing or resizing it with learned potentials"}, "ground_state": {"method": "r²SCAN+U", "program": "dft", "energy_above_hull_meV_per_atom": 0, "magnetic_order": "antiferromagnetic"}, "notes_on_the_results": {"notes": ["Every transition is moved up by 0.92 eV, which makes the least direct gap 3.20 eV, as in HSE06. That is also its band gap, to within 0.02 eV.", "The transition across r²SCAN+U's least direct gap, at a point near k = (1, 0, 0.33), is weak: its Kane energy 2|p|²/m is 0.39 eV, as a mean over polarisations (0.00 along a, 0.06 along b and 1.1 along c). The first transition at that point whose mean Kane energy is 1 eV or more lies 2.70 eV higher. But absorption is strong just above that gap, so the transition across the least direct gap doesn't describe the edge.", "Some polarisation reaches 1 per μm at 3.20 eV, and at 3.54 eV all of them do, a spread of 0.34 eV. By axis, it is first reached at 3.54 eV along a, 3.25 eV along b and 3.20 eV along c.", "Up to 10 eV, the mean ε₂, smoothed, has 5 peaks, of which the lowest in energy and the most prominent are 3.9 at 3.8 eV, 3.8 at 5.9 eV, 3.4 at 6.9 eV and 4.7 at 9.4 eV.", "Sunlight (AM1.5G) offers 1.1 mA/cm² above the band gap of 3.18 eV, of which a film 500 nm thick on a mirror, with no reflection at its front, absorbs 1.1. With only the radiative loss of a perfect absorber with that gap, a film's efficiency would be 2.8%."]}, "run_times": {"this_property": ["HSE06 single point with band energies (26 atoms, 24 k-points, bands at 6 k-points, spin-polarised): 2.3 min on 16 vCPUs (AMD EPYC).", "r²SCAN+U single point with independent-particle optics, 2 runs (26 atoms, 120 k-points, spin-polarised): 2.0 min (1 k-point for the optics, 99 empty bands) and 40 min (147 empty bands) on 16 vCPUs (AMD EPYC).", "Together these used 12 vCPU-hours."]}}